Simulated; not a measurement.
{"material": "Pm-3m FeRh(110) on I-42d CdSnAs₂(110)", "family": "metals on semiconductors and insulators", "design": {"substrate": "CdSnAs2", "film": "FeRh", "fit": 1}, "method": "One abrupt interface between two stoichiometric slabs in vacuum, at 0 K, with the film strained to the substrate. Indices are on the axes of each space group's standard setting. Each crystal was relaxed beforehand in r²SCAN+rVV10 in VASP. The learned potential PET-MAD ranked its faces and endings, and with D3 chose the arrangement, and but for magnetic metals and some other magnets set the film's thinning and inner displacements and each slab's far face, which DFT holds as they are. r²SCAN+rVV10 in our DFT code (PAW, 480 eV, dipole correction) relaxed up to 6 Å on each side of the interface, and the same atoms of each slab alone, for up to three pairs of endings. The values are those of the pair with the highest work of separation less the cost of its two cuts, which is the potential's less what the bare slabs gain in DFT. Band edges are those of the unstrained bulk crystals in HSE06, plus any spin–orbit shift from r²SCAN in VASP, lined up by the atoms' potentials in each slab's middle, and followed to the interface along any field there.", "check_against_measurements": {"summary": "The barriers were compared with published measurements on 249 pairs, whatever face was measured and with a pair's two barriers related by its measured gap, and were 0.45 eV off for electrons and 0.53 for holes (root mean square), with the largest misses on wide gaps. Their differences between two substrates under one metal beat predicting none, though for electrons only narrowly without the gaps of over 5 eV, but those between two metals on one substrate didn't: they were 0.44 eV off against 0.38, though 70% of those measured at 0.2 eV or more had the right sign. The works were compared with those of 62 pairs, mostly from liquid drops on ceramics or glass and then raised by 28% (the median by which the solid metals' calculated surface energies exceed their liquids' measured surface tensions), and were 0.76 J/m² too high on average, most of all on nitrides, SiC and diamond, and their differences were worse than predicting none (1.04 against 0.54 J/m²). The dipole is unchecked. Where two metals' barriers were calculated to differ by 0.65 eV or more, the measured difference was typically a third of that, so a ranking of metals is the calculation's, and may not hold in real contacts. The 25 electron barriers that were calculated at 0.6 eV or less, with 1.5 eV or more for holes, were 0.5 eV too low on average. About a fifth of the library was added after this comparison: most of its magnets, ordered alloys and semimetals, every crystal of over 24 atoms, and those with Pr, Nd or a noble gas. Eleven electron barriers with those metals, seven of them Cr's, were then 0.77 eV off, or 0.43 without Cr on BN, which was 2.2 eV too low. Three more were stopped unfinished.", "properties": {"electron barrier": {"bar": "missed, with an error in a change of substrate of 0.63 eV, against a bar of 0.40 and 1.31 for predicting no change", "least_change_taken_as_resolved": "0.65 eV"}, "hole barrier": {"bar": "missed, with an error in a change of substrate of 0.80 eV, against a bar of 0.40 and 1.71 for predicting no change", "least_change_taken_as_resolved": "0.8 eV"}}, "failed": {"a barrier's change between two metals on one substrate": "an error of 0.44 eV, against a bar of 0.40 and 0.38 for predicting no change", "work of separation": "an error in a change of 1.04 J/m², against a bar of 0.45 and 0.54 for predicting no change"}}, "known_limit": "Against measurements of liquid metals on crystals with a gap, this method's works of separation did worse than predicting no change. They are those of ideal, clean faces, and can be many times the measured ones, above all on diamond, SiC and nitrides. Our DFT code often warns that a k-mesh, which is shifted off Γ, lacks the crystal's symmetry. For 107 bulk crystals with that warning, the HSE06 gaps were within 0.1 eV of VASP's. Its effect on the slabs is untested.", "warnings": ["r²SCAN often makes a magnetic metal's moments too large, as it may FeRh's.", "Nothing tests how far the two crystals would react in time, or whether this interface could be grown. Other faces, endings or oxygen contents can give very different values."], "caution": "Some of these results are doubtful; see the notes after them.", "substrate": {"formula": "CdSnAs2", "space_group": "I-42d", "lattice_lengths_A": [6.121, 6.121, 11.989], "face": "(110)", "cells_in_the_ending": 1, "outer_planes_before_relaxing": "CdSnAs₂, CdSnAs₂ at 2.2 Å", "on_the_relaxed_bare_face": "each element's outermost atom lies at a depth of 0.0 Å for As, 0.9 Å for Cd and 0.9 Å for Sn", "hse06_gap_eV": 0.19, "r2scan_rvv10_gap_without_spin_orbit_coupling_eV": 0.05, "spin_orbit_coupling_included": true, "bare_ionisation_energy_eV": 5.1, "bare_electron_affinity_eV": 4.9}, "film": {"formula": "FeRh", "space_group": "Pm-3m", "lattice_lengths_A": [2.984, 2.984, 2.984], "face": "(110)", "cells_in_the_ending": 1, "outer_planes_before_relaxing": "FeRh, FeRh at 2.1 Å", "on_the_relaxed_bare_face": "each element's outermost atom lies at a depth of 0.0 Å for Fe and 0.2 Å for Rh", "note": "The lattice lengths are the unstrained crystal's, and the bare levels the strained film's.", "bare_work_function_eV": 4.81}, "fit": "4 cells of FeRh(110) on 1 of CdSnAs₂(110), with [1-1-2] along [1-11], in 51.9 Å² and 92 atoms; the film is strained by +2.5% and +0.4% in the plane and −1.6% along its normal", "values": {"electron_barrier_eV": -0.42, "hole_barrier_eV": 0.62, "work_of_separation_J_per_m2": 2.1, "shortest_distance_across_A": 2.45, "interface_dipole_eV": 0.33}, "standard_errors": {"electron_barrier_eV": 0.42, "hole_barrier_eV": 0.42, "interface_dipole_eV": 0.42}, "definitions": {"electron_barrier_eV": "The substrate's conduction edge less the Fermi level.", "hole_barrier_eV": "The Fermi level less the substrate's valence edge.", "work_of_separation_J_per_m2": "The energy to part the interface into two relaxed slabs, with the film still strained.", "shortest_distance_across_A": "The shortest distance between an atom of the substrate and one of the film.", "interface_dipole_eV": "How far joining raises the film's levels against the substrate's, from where a common vacuum level puts them.", "standard_errors": "Rough allowances for tied endings, a field in a slab, charge in r²SCAN's bands or a semimetal's gap on the k-mesh. They aren't statistical, and leave out the method's own error."}, "search": ["the learned potential PET-MAD, with D3's dispersion, relaxed 32 placings, and has a work of separation of 2.27 J/m² for this one", "CdSnAs₂ ends, before relaxing and in one cell of its face, in CdSnAs₂, CdSnAs₂ at 2.2 Å", "FeRh ends, before relaxing and in one cell of its face, in FeRh, FeRh at 2.1 Å", "the potential has no spin, and was given V in place of Fe", "in the search, magnetic FeRh kept its bulk's structure throughout"], "other_endings": [], "bonding": "shortest distance across 2.45 Å (Fe–As, the film's atom first); contacts within 1.17 times their covalent radii and 0.7 Å of both atoms' shortest: Fe–As 7.7 per nm² at 2.45–2.62 Å, Rh–Sn 3.9 per nm² at 2.59–2.83 Å, Rh–As 3.9 per nm² at 2.63–2.65 Å, Rh–Cd 3.9 per nm² at 2.73–2.90 Å, Fe–Cd 1.9 per nm² at 2.78 Å, Fe–Sn 1.9 per nm² at 2.78 Å", "magnetism": ["bulk FeRh is ferromagnetic, with 3.4 µB on Fe and 1.1 µB on Rh and 4.4 µB for each formula unit, which came lowest from 4 collinear starts in VASP's r²SCAN before it was relaxed, by 55 meV for each magnetic atom; longer and non-collinear orders weren't tried, and the real crystal's may differ", "in our DFT code's spheres, which differ from VASP's, its magnetic atoms nearest the interface have 3.3 to 3.4 µB on Fe, against 3.5 µB on Fe at the bare face; inside the slab they have 3.4 µB on Fe", "with spins started as in the bulk, the joined cell has 105.5 µB, and its parts 105.6"], "moments_of_the_structures_atoms_bohr_magnetons": [0.0, 0.0, 0.0, 0.0, 0.0, 0.0, 0.0, 0.0, 0.0, 0.0, 0.0, 0.0, 0.0, 0.0, 0.0, 0.0, 0.0, 0.0, 0.0, 0.0, 0.0, 0.0, 0.0, 0.0, 0.0, 0.0, 0.0, 0.0, 0.0, 0.0, 0.0, 0.0, 0.0, 0.0, 0.0, 0.01, 0.01, 0.01, 0.02, 0.03, 0.03, -0.01, 0.0, 0.03, 3.46, 1.04, 3.46, 1.09, 3.45, 1.1, 3.45, 1.11, 3.44, 1.07, 3.33, 0.99, 3.46, 1.03, 3.46, 1.09, 3.45, 1.09, 3.46, 1.1, 3.46, 1.12, 3.35, 0.9, 3.46, 1.03, 3.46, 1.09, 3.45, 1.1, 3.46, 1.1, 3.44, 1.13, 3.34, 0.91, 3.46, 1.04, 3.47, 1.09, 3.45, 1.1, 3.45, 1.11, 3.43, 1.09, 3.34, 0.86], "structure": {"cell_A": [[7.394, 0.0, 0.0], [-2.326, 7.018, 0.0], [0.0, 0.0, 48.0]], "symbols": "As Cd Sn As As Cd Sn As As Cd Sn As As Cd Sn As As Cd Sn As As Cd Sn As As Cd Sn As As Cd Sn As As Cd Sn As As Cd Sn As As Cd Sn As Fe Rh Fe Rh Fe Rh Fe Rh Fe Rh Fe Rh Fe Rh Fe Rh Fe Rh Fe Rh Fe Rh Fe Rh Fe Rh Fe Rh Fe Rh Fe Rh Fe Rh Fe Rh Fe Rh Fe Rh Fe Rh Fe Rh Fe Rh Fe Rh", "substrate_atoms": 44, "positions_from_the_learned_potential_A": [[2.46, 6.3, 6.68], [2.22, 3.85, 7.54], [6.97, 0.18, 7.54], [-0.15, 2.71, 6.95], [-1.07, 6.18, 9.23], [1.46, 6.98, 9.07], [6.2, 3.55, 9.2], [3.75, 2.62, 9.27], [0.03, 2.66, 11.37], [7.38, 0.01, 11.42], [2.51, 3.5, 11.4], [2.56, 6.13, 11.37], [3.74, 2.62, 13.53], [-1.16, 3.51, 13.55], [1.37, 7.02, 13.55], [-1.1, 6.16, 13.57], [2.6, 6.16, 15.69], [2.53, 3.51, 15.71], [-2.33, 7.02, 15.71], [0.04, 2.62, 15.73], [-1.12, 6.13, 17.86], [1.37, 7.02, 17.88], [-1.16, 3.51, 17.88], [3.76, 2.65, 17.9], [0.06, 2.65, 20.02], [-2.33, 7.02, 20.04], [2.53, 3.51, 20.04], [2.57, 6.13, 20.06], [3.74, 2.62, 22.18], [-1.16, 3.51, 22.2], [1.37, 7.02, 22.2], [-1.1, 6.16, 22.22], [2.59, 6.17, 24.39], [2.49, 3.54, 24.29], [7.39, 0.01, 24.34], [0.02, 2.63, 24.42], [-1.09, 6.13, 26.49], [3.73, 0.02, 26.58], [6.18, 3.49, 26.55], [3.7, 2.65, 26.45], [-0.31, 2.66, 28.96], [5.04, 6.86, 28.6], [2.56, 3.33, 28.69], [2.35, 6.11, 28.95], [0.21, 5.65, 41.32], [5.12, 4.77, 41.32], [-1.06, 3.9, 39.24], [-1.01, 6.53, 39.24], [0.21, 5.65, 37.17], [5.12, 4.77, 37.17], [-1.06, 3.9, 35.09], [-1.01, 6.53, 35.09], [0.21, 5.65, 33.02], [5.12, 4.77, 33.02], [-1.06, 3.9, 30.94], [-1.01, 6.53, 30.94], [2.64, 3.9, 41.32], [0.15, 3.02, 41.32], [1.37, 2.14, 39.24], [1.42, 4.77, 39.24], [2.64, 3.9, 37.17], [0.15, 3.02, 37.17], [1.37, 2.14, 35.09], [1.42, 4.77, 35.09], [2.64, 3.9, 33.02], [0.15, 3.02, 33.02], [1.37, 2.14, 30.94], [1.42, 4.77, 30.94], [0.1, 0.39, 41.32], [2.69, 6.53, 41.32], [3.9, 5.65, 39.24], [6.28, 1.26, 39.24], [0.1, 0.39, 37.17], [2.69, 6.53, 37.17], [3.9, 5.65, 35.09], [6.28, 1.26, 35.09], [0.1, 0.39, 33.02], [2.69, 6.53, 33.02], [3.9, 5.65, 30.94], [6.28, 1.26, 30.94], [5.07, 2.14, 41.32], [2.58, 1.26, 41.32], [3.8, 0.39, 39.24], [3.85, 3.02, 39.24], [5.07, 2.14, 37.17], [2.58, 1.26, 37.17], [3.8, 0.39, 35.09], [3.85, 3.02, 35.09], [5.07, 2.14, 33.02], [2.58, 1.26, 33.02], [3.8, 0.39, 30.94], [3.85, 3.02, 30.94]], "relaxed_positions_A": [[2.46, 6.3, 6.68], [2.22, 3.85, 7.54], [6.97, 0.18, 7.54], [-0.15, 2.71, 6.95], [-1.07, 6.18, 9.23], [1.46, 6.98, 9.07], [6.2, 3.55, 9.2], [3.75, 2.62, 9.27], [0.03, 2.66, 11.37], [7.38, 0.01, 11.42], [2.51, 3.5, 11.4], [2.56, 6.13, 11.37], [3.74, 2.62, 13.53], [-1.16, 3.51, 13.55], [1.37, 7.02, 13.55], [-1.1, 6.16, 13.57], [2.6, 6.16, 15.69], [2.53, 3.51, 15.71], [-2.33, 7.02, 15.71], [0.04, 2.62, 15.73], [-1.12, 6.13, 17.86], [1.37, 7.02, 17.88], [-1.16, 3.51, 17.88], [3.76, 2.65, 17.9], [0.06, 2.65, 20.02], [-2.33, 7.02, 20.04], [2.53, 3.51, 20.04], [2.57, 6.13, 20.06], [3.74, 2.62, 22.18], [-1.16, 3.51, 22.2], [1.37, 7.02, 22.2], [-1.1, 6.16, 22.22], [2.59, 6.17, 24.36], [2.46, 3.54, 24.28], [7.39, 0.0, 24.35], [-0.0, 2.61, 24.4], [-1.07, 6.09, 26.44], [3.75, 0.03, 26.58], [6.15, 3.45, 26.56], [3.66, 2.66, 26.45], [-0.12, 2.66, 28.86], [5.18, 6.88, 28.61], [2.69, 3.43, 28.75], [2.44, 6.15, 28.9], [0.31, 5.63, 41.27], [5.22, 4.75, 41.27], [-0.96, 3.88, 39.19], [-0.91, 6.51, 39.19], [0.31, 5.63, 37.12], [5.22, 4.75, 37.12], [-0.96, 3.88, 35.02], [-0.91, 6.51, 35.04], [0.3, 5.63, 32.96], [5.21, 4.74, 32.95], [-1.04, 3.94, 30.74], [-0.91, 6.51, 30.99], [2.74, 3.88, 41.27], [0.25, 3.0, 41.27], [1.47, 2.12, 39.19], [1.52, 4.75, 39.19], [2.74, 3.88, 37.12], [0.25, 3.0, 37.12], [1.47, 2.12, 35.02], [1.52, 4.75, 35.04], [2.74, 3.89, 32.96], [0.26, 3.01, 32.92], [1.48, 2.04, 30.84], [1.5, 4.76, 30.95], [0.2, 0.37, 41.27], [2.79, 6.51, 41.27], [4.0, 5.63, 39.19], [6.38, 1.24, 39.19], [0.2, 0.37, 37.12], [2.79, 6.51, 37.12], [4.01, 5.64, 35.01], [6.39, 1.25, 35.04], [0.2, 0.37, 32.94], [2.79, 6.53, 32.92], [4.04, 5.6, 30.8], [6.37, 1.26, 30.89], [5.17, 2.12, 41.27], [2.68, 1.24, 41.27], [3.9, 0.37, 39.19], [3.95, 3.0, 39.19], [5.17, 2.12, 37.12], [2.68, 1.24, 37.12], [3.91, 0.37, 35.03], [3.95, 3.0, 35.05], [5.19, 2.11, 32.95], [2.71, 1.25, 32.97], [3.81, 0.41, 30.77], [3.93, 3.0, 30.98]], "largest_force_eV_per_A": 0.042}, "notes_on_the_results": {"warnings": ["r²SCAN inverts CdSnAs₂'s bands, at least with spin–orbit coupling, so its shifts are those of its p and s levels at Γ, which were told apart once beforehand. Its edges are less sure for that.", "The Fermi level has reached r²SCAN's own conduction band, whose carriers hold it back, so the barriers are less sure. The edges are read just behind the relaxed atoms.", "A negative barrier's size isn't reliable, since the edges were corrected after the charge had settled, and the k-mesh misses the band's extremum. It means that there is little or no barrier, and that the other is about the gap.", "Real FeRh is ferromagnetic only above about 370 K, and an antiferromagnet below that (Barton et al., Sci. Rep. 7, 44397)."]}, "run_times": ["structure search with the learned potential PET-MAD and D3 (92 atoms): 125 s on 16 vCPUs (Intel Xeon).", "r²SCAN+rVV10 potentials and edges of a bulk crystal in our DFT code (8 atoms): 7 s on 16 vCPUs (AMD EPYC).", "HSE06 band edges of a bulk crystal in our DFT code (8 atoms): 13 s on 16 vCPUs (AMD EPYC).", "r²SCAN+rVV10 relaxation of a slab in our DFT code, 3 runs (44 to 92 atoms): 32 to 1,119 s each on 16 vCPUs (AMD EPYC, Intel Xeon).", "r²SCAN+rVV10 single point of a slab in our DFT code (92 atoms): 559 s on 60 vCPUs (AMD EPYC).", "r²SCAN+rVV10 single point of a slab in our DFT code, 2 runs (44 to 48 atoms): 118 to 566 s each on 16 vCPUs (Intel Xeon)."]}